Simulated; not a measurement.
{"property": "adsorption energy", "adsorbate": "NH3", "adsorbate_name": "ammonia", "adsorbate_formula": "H3N", "surface": "bare NiAl(110)", "series": ["Adsorption of the hydrides of C, N, O and F on bare NiAl(110), changing the element", "Adsorption of the hydrides of group 15 on bare NiAl(110), changing the element", "Adsorption of ammonia and the methylamines on bare NiAl(110), changing the number of methyl groups", "Adsorption of ammonia and the primary amines, RNH2, on bare NiAl(110), changing the group R", "Adsorption of NHx on bare NiAl(110), changing the number of H", "Adsorption of NH3 on bare silicides and aluminides, changing the compound"], "definition": "The energy of the slab with one adsorbate, less those of the relaxed clean slab and the free adsorbate, so that a negative one means binding. It has no zero-point, thermal or spin–orbit term.", "method": "Plane-wave PAW DFT, with a dipole correction and Gaussian smearing of 0.2 eV, extrapolated to none. r²SCAN+rVV10 relaxed the slabs at a cutoff of 570 eV with a shifted 2×2 mesh, and their energies are single points with a Γ-centred 3×3 mesh. rev-vdW-DF2, vdW-DF2 and RPBE each relaxed the lowest structure and its references again, with no search of its own (so a looser form may be lower in it) and with the slab scaled to its own lattice, at 510 eV (570 for vdW-DF2). The free adsorbate is in a box, at Γ with 0.01 eV of smearing. The DFT code's cutoffs are the middle of a smooth edge, and its single points have its search for lower electronic states. The slab's runs have no spin.", "slab": "The slab was cut from the bulk crystal, with 4 atomic layers. The lowest 2 are held at the bulk's places. Its cell has 32 Ni and 32 Al, and one adsorbate on one side, which is 1.08 per nm².", "search": "The learned potential PET-MAD with D3 and another learned potential proposed poses from 208 starts and 48 further moves. DFT took a few steps in 5 trials, and went on to relax 3. The search was for the whole molecule, and didn't look for its reactions, whose products may lie much lower. Starts were put in contact, so a barrier may lie between the gas and a structure here.", "known_errors": "Against 16 measured energies of NH₃ and small organic molecules on Cu, Ag, Au and Pt, r²SCAN+rVV10 failed our check. It missed them by 0.22 eV on average (31% of their mean), always binding too strongly, and changes between like cases by 0.22 eV (42%). The other methods' errors in the energies were 11% in rev-vdW-DF2, 34% in vdW-DF2 and 55% in RPBE (4 cases). Against the RPA on its own structures, on Cu, Ru, Mo and TiN, r²SCAN+rVV10 bound molecules more strongly by 0.42 eV on average (44%, in 38 cases), and atoms and radicals by 0.45 eV (12%, in 17). rev-vdW-DF2 did so by 21% and 13%. In 70 random cases, two searches that were at least as thorough as this one differed by over 0.05 eV in five (by up to 1.2 eV, or about 50%), and in a sixth only one of them found a minimum with the molecule whole. So a lower structure is missed in a few per cent or more. In 25 cases, 1.3 to 2 times the area moved the energy by 0.02 eV on average (1%), and 0.19 at most. On ten metallic faces two more held layers moved CO's and O's energies by 0.06 eV on average (2%), and by 0.13 at most.", "adsorption_energy_eV": {"r²SCAN+rVV10": -0.97, "rev-vdW-DF2": -0.88, "vdW-DF2": -0.64, "RPBE": -0.51}, "agreement": "The 4 functionals agree on the sign. They span 0.46 eV, or 47% of r²SCAN+rVV10's value.", "log10_of_the_desorption_rate_per_s": {"about": "Only an estimate, which takes the binding energy for the barrier. Its prefactor of 1e15 per second is assumed, and could be off by two or three powers of ten. Each 0.1 eV of error in the energy is about another, and r²SCAN+rVV10 mostly binds too strongly, so the true rate is probably higher, and may lie outside the range. A reaction may come first.", "150 °C": {"r²SCAN+rVV10": 3, "range_over_the_functionals": [3, 9]}, "300 °C": {"r²SCAN+rVV10": 6, "range_over_the_functionals": [6, 11]}}, "in_r²SCAN+rVV10": {"geometry": {"about": "A bond here is a distance within 0.4 Å of the sum of two covalent radii, or 0.3 Å with H.", "binding": "Its N is bonded to 1 Al of the surface.", "bonds_to_the_surface": {"adsorbate N (which had bonds to 3 H) to surface Al": {"ang": [2.07], "bond_index_ICOBI": [0.4]}}, "height_of_its_lowest_N_over_the_outermost_Al_and_Ni_ang": 2.34, "its_most_changed_bonds_free_and_adsorbed_ang": {"N–H": [[1.013, 1.018], [1.013, 1.018], [1.013, 1.018]]}, "angles_free_and_adsorbed_deg": {"at its bonded N": [[106.4, 106.5, 106.5], [107.9, 108.6, 108.8]]}, "largest_move_in_the_slab_but_for_H_ang": {"Al": 0.17}, "shortest_distance_to_its_periodic_images_ang": 8.25}, "parts_of_the_energy_eV": {"straining_the_slab": 0.08, "straining_the_adsorbate": 0.01, "joining_the_two_in_those_shapes": -1.06}, "rVV10's_term_within_the_whole_eV": -0.14, "bader_charges_e": {"net_on_the_adsorbate's_atoms": -0.04, "at_its_closest_bonds_before_and_after": {"adsorbate N (which had bonds to 3 H)": [-1.05, -1.27], "surface Al": [1.51, 1.84]}}, "dipole_of_the_free_adsorbate_debye": 1.5, "work_function_clean_and_covered_eV": [4.87, 3.78], "vibrations": {"about": "Harmonic and unscaled. The slab is fixed but for atoms bonded to the adsorbate (unless 6.5 or more times as heavy as their partner), so some modes are partly the slab's. The zero-point change is with all of it fixed. The adsorbed list has only modes with over 12% of their kinetic energy on the adsorbate. Modes against the surface are rough, and those under 100 cm⁻¹ aren't listed.", "free_per_cm": [3594, 3594, 3467, 1668, 1667, 1039], "adsorbed_per_cm": [3527, 3519, 3389, 1625, 1619, 1219, 604, 598, 403, 156, 119], "change_of_zero_point_energy_on_adsorption_eV": 0.1}, "structure": {"about": "In Å, from the slab's nearest atom, with z along the outward normal.", "cell_ang": [[11.43, 0.0, 0.0], [-5.715, 8.082, 0.0], [0.0, 0.0, 23.0]], "adsorbate": ["N 0.03 -0.02 2.07", "H 0.77 -0.63 2.40", "H -0.85 -0.38 2.44", "H 0.18 0.91 2.44"], "nearest_atoms_of_the_slab": ["Al 0.00 0.00 0.00", "Ni 1.45 -2.02 -0.39", "Ni 1.44 2.03 -0.39", "Ni -1.44 -2.02 -0.39", "Al -2.87 0.00 -0.20", "Al 2.88 0.00 -0.20", "Ni -1.44 2.02 -0.39", "Al 0.00 4.03 -0.18", "Al 0.00 -4.03 -0.18", "Ni 1.41 0.00 -2.27"]}}, "as_the_other_functionals_relaxed_it": {"rev-vdW-DF2": {"lattice_longer_by_percent": 0.8, "bond_from_its_N_to_Al_ang": 2.09}, "vdW-DF2": {"lattice_longer_by_percent": 2.8, "bond_from_its_N_to_Al_ang": 2.14}, "RPBE": {"lattice_longer_by_percent": 2.1, "bond_from_its_N_to_Al_ang": 2.14}}, "orbital_levels_from_the_vacuum_eV": {"about": "An empty level within 1.2 eV of the vacuum is left out.", "r²SCAN+rVV10": {"free_adsorbate": {"highest_filled": -6.49}}}, "runs_below": "They are those on the slab with its adsorbate, and any that ran out of memory. The references' had like inputs, and are left out with their warnings. The first steps were stopped after six on purpose, which the DFT code can call a failure.", "run_times": ["relaxations with a learned potential, and not DFT (68 atoms): 17 s on one shared H100.", "search for poses with the learned potential PET-MAD-S 1.6.0 and D3 (68 atoms): 835 s on 16 vCPUs (AMD EPYC).", "r²SCAN+rVV10 first steps from several poses in the DFT code, 2 runs (68 atoms): 144 to 335 s each on 8 vCPUs (AMD EPYC).", "r²SCAN+rVV10 relaxation, 2 runs (68 atoms): 43 to 240 s each on 8 vCPUs (AMD EPYC).", "r²SCAN+rVV10 forces at displaced structures, for vibrations, in the DFT code (68 atoms): 682 s on 8 vCPUs (AMD EPYC).", "r²SCAN+rVV10 single point, 2 runs (68 atoms): 218 to 409 s each on 8 vCPUs (AMD EPYC).", "rev-vdW-DF2 relaxation (68 atoms): 97 s on 8 vCPUs (AMD EPYC).", "rev-vdW-DF2 single point (68 atoms): 53 s on 8 vCPUs (AMD EPYC).", "vdW-DF2 relaxation (68 atoms): 123 s on 8 vCPUs (AMD EPYC).", "vdW-DF2 single point (68 atoms): 78 s on 8 vCPUs (AMD EPYC).", "RPBE relaxation (68 atoms): 66 s on 8 vCPUs (AMD EPYC).", "RPBE single point (68 atoms): 62 s on 8 vCPUs (AMD EPYC)."]}